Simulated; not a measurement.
{"formula": "Y3In", "space_group": "Immm", "property": "magnetic ground state among collinear orders", "method": {"name": "r²SCAN", "program": "dft", "known_error": "On metals with no moment on V to Ni or in an f shell in our tests, it told rightly whether a magnet has a net moment or is an antiferromagnet in 4 of 7, gave moments to 7 of 18 that have no magnetic order, and made weak magnets' moments several times too large. Its competing phases and elements may have used any of our builds. Put on one zero, their energies agreed within 0.13 meV per atom in nine of ten, but about one magnetic run in fifty ended in another state."}, "caution": "Some of these results are doubtful; see the notes after them.", "structure": {"cell": {"a": 3.916, "b": 5.318, "c": 11.483}, "sites": [["Y", "2a", 0, 0, 0], ["Y", "4j", 0.5, 0, 0.2796], ["In", "2c", 0.5, 0.5, 0]], "relaxed_in": "r²SCAN", "starting_structure": "a calculated one from the Alexandria database"}, "values": {"magnetic_order": "none", "kind_of_order_is_decided_in_this_method": true, "net_moment_μB_per_formula_unit": 0.0}, "ground_state": {"method": "r²SCAN", "program": "dft", "energy_above_hull_meV_per_atom": 45}, "notes_on_the_results": {"notes": ["Another structure of this formula, one from the Materials Project in space group P6_3/mmc, lies 25 meV per atom below the crystal.", "No lower state came from starting with parallel or opposed spins."]}}